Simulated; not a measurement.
{"formula": "HfPd9Zn2", "space_group": "P4/mmm", "property": "relaxed structure and formation energy", "method": {"name": "r²SCAN", "program": "dft", "known_error": "On alloys and other crystals with few anions or none in our tests, it missed measured formation enthalpies by 0.05 eV per atom and volumes by 1.5% on average. Its competing phases and elements may have used any of our builds. Put on one zero, their energies agreed within 0.13 meV per atom in nine of ten, but about one magnetic run in fifty ended in another state."}, "notes": ["A learned potential took the relaxation's first steps, and DFT finished it. No distortion of lower symmetry was looked for, except any that an order of spins or orbitals brings, so the crystal may be unstable against one.", "The values with spin–orbit coupling rest on a further run, with no atom moved. All the others leave it out.", "The hull is built from a list of measured and predicted phases of these elements, in the same method. Most of those were relaxed by a learned potential and then loosely by DFT, which in a few left the potential's cell as it was.", "In our tests the cohesive energies of 22 transition metals missed by 0.4 eV per atom on average, and a compound carries its elements' errors in proportion.", "The states at the Fermi level are averaged over about 0.1 eV.", "A label such as Pd1 counts that element's sites, in the structure's order.", "The formation energy is relative to hcp Hf, fcc Pd (ferromagnetic in r²SCAN, unlike the real metal; the moments lower that metal by about 10 meV per Pd atom) and hcp Zn.", "Our list of phases has no other structure of this formula, so none was compared."], "structure": {"cell": {"a": 3.926, "c": 11.674}, "sites": [["Hf", "1a", 0, 0, 0], ["Pd", "1c", 0.5, 0.5, 0], ["Pd", "2e", 0, 0.5, 0.5], ["Pd", "2h", 0.5, 0.5, 0.334], ["Pd", "4i", 0, 0.5, 0.1707], ["Zn", "2g", 0, 0, 0.3406]], "relaxed_in": "r²SCAN", "before_relaxation": {"source": "a calculated one from the Alexandria database", "space_group": "P4/mmm", "cell": {"a": 3.957, "c": 11.823}, "sites": [["Hf", "1a", 0, 0, 0], ["Pd", "1c", 0.5, 0.5, 0], ["Pd", "2e", 0, 0.5, 0.5], ["Pd", "2h", 0.5, 0.5, 0.3336], ["Pd", "4i", 0, 0.5, 0.1699], ["Zn", "2g", 0, 0, 0.3407]]}}, "values": {"formation_energy_eV_per_atom": -0.516, "energy_above_hull_meV_per_atom": 44, "cohesive_energy_eV_per_atom": 4.37, "band_gap_eV": 0.0, "states_at_fermi_level_per_eV_per_atom": 0.83, "unenhanced_sommerfeld_coefficient_mJ_per_K2_per_mol_of_atoms": 1.97, "density_g_per_cm3": 11.7, "volume_Å3_per_atom": 14.99, "magnetic_order": "none", "formation_energy_with_spin_orbit_eV_per_atom": -0.515, "band_gap_with_spin_orbit_eV": 0.0, "states_at_fermi_level_with_spin_orbit_per_eV_per_atom": 0.82, "dimensions_of_bonding": 3, "is_polar": false, "nearest_neighbours_Å": {"Pd–Zn": 2.71, "Pd–Pd": 2.74, "Hf–Pd": 2.78}, "neighbours": {"Hf": "12 Pd (4 at 2.78 and 8 at 2.80 Å) [cuboctahedron]", "Pd1": "4 Hf at 2.78 Å and 8 Pd at 2.80 Å [cuboctahedron]", "Pd2": "4 Zn at 2.71 Å and 8 Pd (4 at 2.76 and 4 at 2.78 Å) [cuboctahedron]", "Pd3": "8 Pd (4 at 2.74 and 4 at 2.76 Å) and 4 Zn at 2.78 Å [cuboctahedron]", "Pd4": "8 Pd (2 at 2.74, 4 at 2.78 and 2 at 2.80 Å), 2 Zn at 2.79 Å and 2 Hf at 2.80 Å [cuboctahedron]", "Zn": "12 Pd (4 at 2.71, 4 at 2.78 and 4 at 2.79 Å) [cuboctahedron]"}, "shortest_distances_of_other_pairs_Å": {"Zn–Zn": 3.72, "Hf–Hf": 3.93, "Hf–Zn": 3.98}, "lowest_mixture_of_other_formulas": [{"formula": "HfPd5", "space_group": "Cmmm", "share_of_atoms": 0.5, "formation_energy_eV_per_atom": -0.64, "structure_is_from": "the Materials Project"}, {"formula": "Pd2Zn", "space_group": "Pnma", "share_of_atoms": 0.5, "formation_energy_eV_per_atom": -0.48, "structure_is_from": "the Materials Project"}], "energy_above_that_mixture_meV_per_atom": 44}, "notes_on_the_results": {"notes": ["No lower state came from starting with parallel or opposed spins."]}, "run_times": {"relaxation_and_ground_state": ["The learned potential PET-MAD, first guess at the structure, which DFT may not use (12 atoms): 16 s on 4 vCPUs (Intel Xeon).", "r²SCAN single point, 17 runs (12 atoms): from 16 s (243 k-points, light settings) to 73 s (243 k-points, spin-polarised, light settings) on 4 vCPUs (Intel Xeon), summing to 11 min.", "r²SCAN single point, 5 runs (spin-polarised, light settings): from 12 s (12 atoms, 243 k-points) to 23 s (24 atoms, 100 k-points) on 16 vCPUs (AMD EPYC), summing to 82 s.", "r²SCAN relaxation (12 atoms, 196 k-points, 5 steps): 18 s on 16 vCPUs (Intel Xeon).", "r²SCAN single point with band energies (12 atoms, 256 k-points, bands at 126 k-points): 12 s on 16 vCPUs (AMD EPYC).", "r²SCAN single point with density of states (12 atoms, 128 k-points, 1,024-point k-mesh for the density of states): 8 s on 16 vCPUs (AMD EPYC).", "r²SCAN+SOC single point with density of states (12 atoms, 128 k-points, 1,024-point k-mesh for the density of states): 25 s on 16 vCPUs (AMD EPYC).", "Together these used 84 vCPU-minutes."]}}